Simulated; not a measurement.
{"formula": "Tl2AgUS4", "space_group": "P2/m", "property": "relaxed structure and formation energy", "method": {"name": "r²SCAN+rVV10", "program": "dft", "known_error": "On compounds of Pa to Cm in our tests, with or without rVV10, it missed over 50 measured formation enthalpies by 0.07 to 0.08 eV per atom and 147 volumes by 2.2% on average. Its competing phases and elements may have used any of our builds. Put on one zero, their energies agreed within 0.13 meV per atom in nine of ten, but about one magnetic run in fifty ended in another state."}, "notes": ["A learned potential took the relaxation's first steps, and DFT finished it. No distortion of lower symmetry was looked for, except any that an order of spins or orbitals brings, so the crystal may be unstable against one.", "The values with spin–orbit coupling rest on a further run, with no atom moved and the spins started along c. All the others leave it out. With Pa to Cm we haven't tested the coupling's effect on the formation energy against measurement, and it can differ much between functionals and between programs.", "The hull is built from a list of measured and predicted phases of these elements, in the same method. Most of those were relaxed by a learned potential and then loosely by DFT, which in a few left the potential's cell as it was.", "In our tests the cohesive energies of 22 transition metals missed by 0.4 eV per atom on average, and a compound carries its elements' errors in proportion.", "In our tests the cohesive energies of Th to Cm missed by up to 1 eV per atom.", "Without spin–orbit coupling, which lowers free atoms of Tl, Pb, Bi and Po, the cohesive energy is too high.", "A label such as Tl1 counts that element's sites, in the structure's order.", "The formation energy is relative to hcp Tl, fcc Ag, α-U and orthorhombic S₈.", "Our list of phases has no other structure of this formula, so none was compared.", "A partly filled 5f shell has several states in r²SCAN, and a calculation can end in one that is up to 0.1 eV per atom above the lowest, with another gap and another ranking of the magnetic orders.", "The moments on uranium are the spins alone, without the orbital moment, which opposes the spin and is usually as large or larger. The real moments on uranium, and their order, may be quite different, or they may vanish.", "Uranium has no stable isotope, so this crystal is radioactive.", "r²SCAN+rVV10 can choose the wrong magnetic order, or give one to a crystal that really has none."], "caution": "Some of these results are doubtful; see the notes after them.", "values": {"formation_energy_eV_per_atom": -0.888, "energy_above_hull_meV_per_atom": 18, "cohesive_energy_eV_per_atom": 4.16, "band_gap_eV": 0.05, "gap_is_direct": true, "least_direct_gap_eV": 0.05, "density_g_per_cm3": 7.54, "volume_Å3_per_atom": 24.29, "magnetic_order": "ferromagnetic", "kind_of_order_is_decided_in_this_method": false, "net_moment_μB_per_formula_unit": 1.0, "formation_energy_with_spin_orbit_eV_per_atom": -0.86, "band_gap_with_spin_orbit_eV": 0.0, "dimensions_of_bonding": 3, "is_polar": false, "nearest_neighbours_Å": {"U–S": 2.54, "Ag–S": 2.66, "Tl–S": 3.11}, "neighbours": {"Tl1": "6 S (2 at 3.20 and 4 at 3.22 Å) and 4 Tl at 3.79 Å [TlS₆ octahedron, angles 76 to 104°]", "Tl2": "6 S (2 at 3.11 and 4 at 3.12 Å) and 4 Tl at 3.79 Å", "Ag": "6 S (2 at 2.66 and 4 at 2.81 Å) [AgS₆ octahedron]", "U": "6 S (2 at 2.54 and 4 at 2.70 Å) [US₆ octahedron, angles 82 to 98°]", "S1": "1 U at 2.54 Å, 2 Ag at 2.81 Å and 3 Tl (2 at 3.12 and 1 at 3.20 Å)", "S2": "1 Ag at 2.66 Å, 2 U at 2.70 Å and 3 Tl (1 at 3.11 and 2 at 3.22 Å)"}, "shortest_distances_of_other_pairs_Å": {"Ag–U": 3.79}, "lowest_mixture_of_other_formulas": [{"formula": "TlAgUS3", "space_group": "Cmcm", "share_of_atoms": 0.5, "formation_energy_eV_per_atom": -1.085, "structure_is_from": "OQMD"}, {"formula": "Tl4US4", "space_group": "C2/m", "share_of_atoms": 0.375, "formation_energy_eV_per_atom": -0.938, "structure_is_from": "Alexandria"}, {"formula": "AgS2", "space_group": "Pa-3", "share_of_atoms": 0.125, "formation_energy_eV_per_atom": -0.093, "structure_is_by_analogy": true}], "energy_above_that_mixture_meV_per_atom": 18}, "structure": {"cell": {"a": 6.39, "b": 4.068, "c": 7.823, "beta": 107.14}, "sites": [["Tl", "1a", 0, 0, 0], ["Tl", "1e", 0.5, 0.5, 0], ["Ag", "1f", 0, 0.5, 0.5], ["U", "1g", 0.5, 0, 0.5], ["S", "2m", 0.2576, 0, 0.7058], ["S", "2n", 0.2743, 0.5, 0.302]], "relaxed_in": "r²SCAN+rVV10", "before_relaxation": {"source": "a calculated one from the Alexandria database", "space_group": "P2/m", "cell": {"a": 6.551, "b": 4.052, "c": 7.876, "beta": 106.69}, "sites": [["Tl", "1a", 0, 0, 0], ["Tl", "1e", 0.5, 0.5, 0], ["Ag", "1f", 0, 0.5, 0.5], ["U", "1g", 0.5, 0, 0.5], ["S", "2m", 0.2576, 0, 0.7024], ["S", "2n", 0.2803, 0.5, 0.303]]}}, "notes_on_the_results": {"notes": ["Through its 6 S, Tl1 shares edges with 6 Tl, 4 Ag and 2 U, and corners with 6 U. Through its 6 S, Tl2 shares edges with 6 Tl, 2 Ag and 4 U, and corners with 6 Ag. Through its 6 S, Ag shares edges with 6 Tl, 2 Ag and 4 U, and corners with 6 Tl. Through its 6 S, U shares edges with 6 Tl, 4 Ag and 2 U, and corners with 6 Tl.", "The magnetic order is undecided, since the states that were compared may fill their orbitals differently.", "The band gap is direct, at the zone-boundary point k = (0.5, 0.5, −0.5). Both edges of the gap belong to the majority spin. The valence bands are as high at Γ, to within 0.01 eV. r²SCAN puts the filled 5f levels of uranium too high and the empty ones too low, so the real gap may be much wider than r²SCAN's. Here k is in the reciprocal axes of the conventional cell.", "With spin–orbit coupling it has no gap, as the valence and conduction bands, of both spins together, touch."]}, "run_times": {"relaxation_and_ground_state": ["The learned potential PET-OMat, first guess at the structure, which DFT may not use (8 atoms): 6 s on 4 vCPUs (AMD EPYC).", "r²SCAN+rVV10 single point (8 atoms, 50 k-points, spin-polarised): 1.7 min on 4 vCPUs (AMD EPYC).", "r²SCAN+rVV10 single point, 8 runs (spin-polarised): from 22 s (16 atoms, 120 k-points, light settings) to 2.8 min (16 atoms, 100 k-points) on 16 vCPUs, summing to 7.0 min.", "r²SCAN+rVV10 relaxation, 5 runs (spin-polarised): from 85 s (8 atoms, 200 k-points, 3 steps) to 6.3 min (16 atoms, 240 k-points, 7 steps) on 16 vCPUs (Intel Xeon), summing to 17 min.", "r²SCAN+rVV10 relaxation (16 atoms, 100 k-points, spin-polarised, 7 steps): 8.8 min on 32 vCPUs (Intel Xeon).", "r²SCAN+rVV10 single point (8 atoms, 240 k-points, light settings): 17 s on 4 vCPUs (Intel Xeon).", "r²SCAN+rVV10 single point, 5 runs (spin-polarised, light settings): from 17 s (8 atoms, 270 k-points) to 23 s (16 atoms, 120 k-points) on 16 vCPUs (Intel Xeon), summing to 1.8 min.", "r²SCAN+rVV10 single point with band energies, 3 runs (8 atoms, 480 k-points, spin-polarised): from 39 s (bands at 31 k-points) to 73 s (bands at 325 k-points) on 16 vCPUs (Intel Xeon), summing to 2.5 min.", "r²SCAN+rVV10 single point with band energies (8 atoms, 144 k-points, bands at 14 k-points, spin-polarised): 33 s on 16 vCPUs (Intel Xeon).", "r²SCAN+rVV10+SOC single point with band energies (8 atoms, 144 k-points, bands at 14 k-points): 29 s on 16 vCPUs (Intel Xeon).", "Together these used 13 vCPU-hours."]}}